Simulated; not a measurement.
{"title": "On GaF₃(01-12) at its sixfold site, one Ga atom takes 1 CH₃ in exchange for the surface's halide", "sort": "ligand exchange", "process": "A model of a step in thermal atomic layer etching. Materials and reagents are varied systematically, so this pair needn't be a known or workable etch.", "surface": "GaF₃(01-12) at its sixfold site. The reacting atom is one of the top Ga atoms, chosen for its bonds to F. It starts with 6 F as neighbours, of which 1 F is terminal.", "notation": "Each energy is that of its equation's right side less the left, so it's negative where energy is released. What isn't in square brackets is a gas.", "series": [{"series": "On fluorides and fluorinated surfaces, a metal atom takes 1 CH₃ in exchange for the surface's halide", "what_changes": "the surface", "here": "GaF₃(01-12) at its sixfold site"}, {"series": "On surfaces of GaF₃, a metal atom takes 1 CH₃ in exchange for the surface's halide", "what_changes": "the face or the site", "here": "GaF₃(01-12) at its sixfold site"}, {"series": "On GaF₃(01-12) at its sixfold site, one Ga atom takes 1 of an anionic ligand in exchange for the surface's halide", "what_changes": "the ligand", "here": "CH₃"}, {"series": "On GaF₃(01-12) at its sixfold site, one Ga atom takes one CH₃ after another", "what_changes": "their number", "here": 1}], "method": {"slab": "The slab was cut from the crystal, at r²SCAN+rVV10's lattice, as a stoichiometric and nonpolar one whose ending the learned potential PET-MAD chose. Both its sides were relaxed in r²SCAN+rVV10 before its lowest atoms were held. For this record DFT relaxed all but the 56 held atoms of the slab's 192 (Ga₄₈F₁₄₄), in a periodic cell of 14.21 by 14.21 Å at 86° (2.01 nm²) that is 30 Å high.", "dft": "Plane-wave PAW DFT in our DFT code, with a cutoff of 570 eV (around which the plane waves fade out), the Γ point alone, Gaussian smearing of 0.02 eV and a dipole correction. Each gas is one molecule in a box, at the same cutoff. Structures were converged on r²SCAN+rVV10's own forces, to 0.03 eV/Å unless a doubt says otherwise, by our optimiser, in which a learned potential only chooses the next point. Each energy is then a single point with a search for lower electronic states, magnetic ones included. The values in HSE06-D3(BJ), rev-vdW-DF2, RPBE and ωB97M-V are such single points on r²SCAN+rVV10's structures, and not those methods' own minima or saddles. RPBE has no dispersion term, so can put a state that dispersion binds, as it does a large adsorbed molecule, far too high.", "search": "Each changed surface was searched with the potential PET-MAD-S 1.6, learned from r²SCAN without spin, with D3(BJ) added, in 144 to 816 relaxations from random starts, short hot dynamics, ligands placed anew and hops of anions. Only forms in which every ligand is whole and bonded to the reacting atom, and no other metal atom has moved by over 1.6 Å, were counted. Those counts include a deeper search, from new starts and with more moves of anions, for the surface without its Ga atom and 3 F. The vacancy was also searched without the limit on moves. Molecules' shapes and spins were searched with the learned potential OrbMol-v2. DFT relaxed the lowest one or few of each, and its own lowest is given. A lower form may exist.", "crystal": "The bulk crystal is GaF₃ in the space group R-3c, relaxed in r²SCAN+rVV10, with a 5×5×5 mesh of k-points."}, "known_errors": ["This sort missed our check against the temperatures at which chlorosilanes and TiCl₄ begin to etch fluoride powders, which tests only an order. Over 17 cases, the energy of an atom's whole removal from one flat face in r²SCAN+rVV10 put 28 of 38 like pairs (74%) in the measured order, where the mark was 75% and chance gives 50%. Those cases rest on seven slabs, and no other ligand or sort of surface was tested.", "A search with twice the effort and another seed led DFT to a form of one of the changed surfaces over 0.1 eV lower in 11 of 46 repeated cases (by up to 1.33 eV). Those repeats were made without any deeper search. On halides, slabs with 1.5 to 2.1 times the atoms changed 12 cases' energies by 0.076 eV on average (2.1% of their mean size), and by at most 0.22. VASP, on the same structures and where it found the same total moments, changed 26 cases' energies by 0.035 eV on average (1.3% of their mean size), and by at most 0.18. A finer k-mesh changed 24 cases' energies by 0.007 eV on average (0.2% of their mean size), and by at most 0.08.", "With two or more ligands on the atom, one search alone can miss a far lower form. ", "Molecules and crystals passed our check of the changes between like cases, against measured or tabulated enthalpies, which include the vibrations that these energies lack. r²SCAN+rVV10's mean errors, with their shares of the enthalpies' mean size, were 0.17 eV (5%) for 19 sublimations of halides, 0.10 eV (9%) for 13 gaseous dimers and adducts, 0.31 eV (33%) for 9 gas reactions that each exchange two to four F for Cl (half of it from InF₃ alone) and 0.33 eV (35%) for 4 reactions that form gaseous acetylacetonates. In the first two groups its values mostly lie above the enthalpies. On r²SCAN+rVV10's structures the four shares were 4, 8, 50 and 52% in HSE06-D3(BJ); 11, 10, 39 and 46% in rev-vdW-DF2; 43, 42, 41 and 53% in RPBE; 4, 5, 35 and 24% in ωB97M-V.", "Energies are electronic ones, extrapolated to no smearing, with no zero-point, thermal or entropy terms and no spin–orbit coupling. They hold for this slab and coverage, and the slab's size wasn't varied for this case.", "These are differences between minima. No barrier was calculated, nor any decomposition of the ligands, and each gas is the one written molecule, though some would condense or form larger ones."], "values": [{"quantity": "energy to take up the last ligand from its acid", "definition": "[the starting surface] + CH₄ → [the surface with 1 CH₃ on its Ga atom and 1 F fewer] + HF", "eV": {"r²SCAN+rVV10": 0.88, "HSE06-D3(BJ)": 0.73, "rev-vdW-DF2": 0.67, "RPBE": 0.8, "ωB97M-V": 0.78}, "agreement": "The 4 methods with dispersion agree on the sign, and span 0.21 eV, or 24% of r²SCAN+rVV10's value. RPBE, without dispersion, has the same sign as r²SCAN+rVV10."}, {"quantity": "energy for the atom to leave with its ligands", "definition": "[the surface with 1 CH₃ on its Ga atom and 1 F fewer] → [the surface without its Ga atom and 3 F] + GaF₂(CH₃)", "eV": {"r²SCAN+rVV10": 4.34, "HSE06-D3(BJ)": 3.83, "rev-vdW-DF2": 3.42, "RPBE": 1.76, "ωB97M-V": 4.09}, "agreement": "The 4 methods with dispersion agree on the sign, and span 0.92 eV, or 21% of r²SCAN+rVV10's value. RPBE, without dispersion, has the same sign as r²SCAN+rVV10."}, {"quantity": "energy for the atom to leave as its plain halide", "definition": "[the starting surface] → [the surface without its Ga atom and 3 F] + GaF₃", "eV": {"r²SCAN+rVV10": 4.67, "HSE06-D3(BJ)": 4.11, "rev-vdW-DF2": 3.62, "RPBE": 2.06, "ωB97M-V": 4.39}, "agreement": "The 4 methods with dispersion agree on the sign, and span 1.05 eV, or 22% of r²SCAN+rVV10's value. RPBE, without dispersion, has the same sign as r²SCAN+rVV10."}, {"quantity": "energy of the whole removal from this site", "definition": "[the starting surface] + CH₄ → [the surface without its Ga atom and 3 F] + GaF₂(CH₃) + HF", "eV": {"r²SCAN+rVV10": 5.22, "HSE06-D3(BJ)": 4.56, "rev-vdW-DF2": 4.09, "RPBE": 2.55, "ωB97M-V": 4.87}, "agreement": "The 4 methods with dispersion agree on the sign, and span 1.13 eV, or 22% of r²SCAN+rVV10's value. RPBE, without dispersion, has the same sign as r²SCAN+rVV10."}, {"quantity": "energy of the vacancy's healing", "definition": "[the surface without its Ga atom and 3 F] → [the surface without its Ga atom and 3 F, with its other metal atoms free to change sites]", "eV": {"r²SCAN+rVV10": -0.97, "HSE06-D3(BJ)": -0.92, "rev-vdW-DF2": -0.96, "RPBE": -1.15, "ωB97M-V": -0.94}, "agreement": "The 4 methods with dispersion agree on the sign, and span 0.05 eV, or 5% of r²SCAN+rVV10's value. RPBE, without dispersion, has the same sign as r²SCAN+rVV10."}, {"quantity": "energy of the whole removal from the bulk crystal", "definition": "[one Ga atom's share of the bulk crystal] + CH₄ → GaF₂(CH₃) + HF", "eV": {"r²SCAN+rVV10": 3.48, "HSE06-D3(BJ)": 2.98, "rev-vdW-DF2": 2.68, "RPBE": 1.63, "ωB97M-V": 3.23}, "agreement": "The 4 methods with dispersion agree on the sign, and span 0.80 eV, or 23% of r²SCAN+rVV10's value. RPBE, without dispersion, has the same sign as r²SCAN+rVV10."}, {"quantity": "dimerisation energy of the product", "definition": "2 GaF₂(CH₃) → (GaF₂(CH₃))₂", "eV": {"r²SCAN+rVV10": -1.89, "HSE06-D3(BJ)": -1.68, "rev-vdW-DF2": -1.54, "RPBE": -1.17, "ωB97M-V": -1.78}, "agreement": "The 4 methods with dispersion agree on the sign, and span 0.35 eV, or 19% of r²SCAN+rVV10's value. RPBE, without dispersion, has the same sign as r²SCAN+rVV10."}, {"quantity": "energy to take up the last ligand from another reagent", "definition": "[the starting surface] + Al(CH₃)₃ → [the surface with 1 CH₃ on its Ga atom and 1 F fewer] + AlF(CH₃)₂", "eV": {"r²SCAN+rVV10": -1.29, "HSE06-D3(BJ)": -1.3, "rev-vdW-DF2": -1.43, "RPBE": -1.27, "ωB97M-V": -1.34}, "agreement": "The 4 methods with dispersion agree on the sign, and span 0.14 eV, or 11% of r²SCAN+rVV10's value. RPBE, without dispersion, has the same sign as r²SCAN+rVV10."}, {"quantity": "energy of the whole removal from this site by that reagent", "definition": "[the starting surface] + Al(CH₃)₃ → [the surface without its Ga atom and 3 F] + GaF₂(CH₃) + AlF(CH₃)₂", "eV": {"r²SCAN+rVV10": 3.05, "HSE06-D3(BJ)": 2.52, "rev-vdW-DF2": 1.99, "RPBE": 0.49, "ωB97M-V": 2.75}, "agreement": "The 4 methods with dispersion agree on the sign, and span 1.06 eV, or 35% of r²SCAN+rVV10's value. RPBE, without dispersion, has the same sign as r²SCAN+rVV10."}], "notes": ["In the search for the surface with 1 CH₃ on its Ga atom and 1 F fewer, the learned potential met a form 0.48 eV below its own lowest, in which a ligand broke up or bonded to another atom than a metal's, and which DFT didn't calculate. That form was passed over, so the state may be metastable.", "The energies of leaving and removal are to the vacancy at the atom's own site. Adding the energy of healing gives them once its neighbours have moved."], "states": {"about": "All of these are r²SCAN+rVV10's, unless a key names another method. An atom's number is its place in the cell, and a bonded neighbour is any atom within about 1.3 times the sum of the covalent radii. A slab's gap and edges are those of the whole thin slab at its k-points, surface states and underside included, so they aren't the material's own. Where a molecule has no bound empty level, its LUMO is a state of its box. The dipole is the whole cell's, and is positive where its positive end is on top. Numbers differ from state to state. Positions are those of the reacting atom, its ligands and their bonded neighbours, or of the atoms around a vacancy, with the vacuum along +z.", "each": [{"state": "the starting surface", "formula": "Ga₄₈F₁₄₄", "bonded_neighbours_Å": {"Ga46": "F182 1.74, F141 1.92, F149 1.94, F171 1.94, F168 1.96, F128 1.96"}, "bonds_that_tie_it_to_the_surface_Å": {"Ga46": [1.92, 1.94, 1.94, 1.96, 1.96]}, "bader_charges_e": {"Ga46": 2.22}, "gap_eV": {"r²SCAN+rVV10": 4.49, "HSE06-D3(BJ)": 6.03}, "band_edges_from_the_vacuum_eV": {"r²SCAN+rVV10": {"highest_filled": -10.25, "lowest_empty": -5.76}, "HSE06-D3(BJ)": {"highest_filled": -11.43, "lowest_empty": -5.4}}, "dipole_e_Å": 0.0, "positions_Å": "Ga46 4.77 7.76 15.10; F128 5.06 7.21 13.24; F141 6.63 7.32 15.37; F149 4.32 5.91 15.44; F168 5.35 9.52 14.47; F171 2.97 8.10 14.45; F182 4.41 8.32 16.70"}, {"state": "the surface with 1 CH₃ on its Ga atom and 1 F fewer", "formula": "Ga₄₈CH₃F₁₄₃", "bonded_neighbours_Å": {"Ga46": "C192 1.94, F141 1.98, F149 2.00, F181 2.00, F168 2.03, F128 2.03"}, "bonds_that_tie_it_to_the_surface_Å": {"Ga46": [1.98, 2.0, 2.0, 2.03, 2.03]}, "ligands'_bonds_to_metal_atoms_Å": ["CH₃: C192–Ga46 1.94"], "rise_from_its_starting_place_Å": 0.16, "bader_charges_e": {"Ga46": 1.9, "C192": -0.39, "sum over the ligands": -0.29}, "gap_eV": {"r²SCAN+rVV10": 3.59, "HSE06-D3(BJ)": 4.59}, "band_edges_from_the_vacuum_eV": {"r²SCAN+rVV10": {"highest_filled": -9.0, "lowest_empty": -5.41}, "HSE06-D3(BJ)": {"highest_filled": -9.64, "lowest_empty": -5.05}}, "dipole_e_Å": 0.38, "positions_Å": "Ga46 4.77 7.78 15.25; F128 5.02 7.26 13.31; F141 6.68 7.28 15.37; F149 4.33 5.84 15.47; F168 5.38 9.56 14.51; F181 2.94 8.10 14.50; C192 4.48 8.33 17.09; H193 4.33 7.45 17.71; H194 5.36 8.87 17.44; H195 3.61 8.98 17.17"}, {"state": "CH₄", "formula": "CH₄", "bonded_neighbours_Å": {"H1": "C2 1.09"}, "bader_charges_e": {"H1": -0.01, "C2": 0.02}}, {"state": "HF", "formula": "HF", "bonded_neighbours_Å": {"H1": "F2 0.92"}, "bader_charges_e": {"H1": 0.72, "F2": -0.72}}, {"state": "the surface without its Ga atom and 3 F", "formula": "Ga₄₇F₁₄₁", "other_starts_relaxed_by_dft_lie_higher_by_eV": [0.04, 0.28, 0.29, 0.38], "bonded_neighbours_Å": {"F178": "Ga34 1.86, Ga44 2.02", "F165": "Ga42 1.74", "F140": "Ga31 1.74", "F127": "Ga25 1.88, Ga34 1.93", "Ga34": "F147 1.80, F148 1.85, F178 1.86, F127 1.93, F170 1.94", "Ga44": "F168 1.84, F95 1.85, F171 1.87, F169 1.95, F178 2.02, F179 2.05", "Ga35": "F177 1.73, F162 1.84, F142 1.87, F149 1.89, F143 1.94"}, "gap_eV": {"r²SCAN+rVV10": 4.25, "HSE06-D3(BJ)": 5.78}, "dipole_e_Å": 0.52, "positions_Å": "Ga34 4.30 5.63 14.39; Ga35 4.36 0.48 15.04; Ga44 1.24 7.34 14.86; F127 5.02 6.93 13.16; F140 6.70 7.30 15.70; F165 5.46 9.54 14.65; F178 3.23 7.01 15.01"}, {"state": "GaF₂(CH₃)", "formula": "GaCH₃F₂", "bonded_neighbours_Å": {"Ga1": "F2 1.74, F3 1.74, C4 1.92"}, "bader_charges_e": {"Ga1": 1.73, "F2": -0.73, "F3": -0.73, "C4": -0.39}, "homo_lumo_gap_eV": {"r²SCAN+rVV10": 7.01, "HSE06-D3(BJ)": 7.84}, "positions_Å": "Ga1 7.39 8.11 7.82; F2 6.88 9.74 8.18; F3 6.44 7.47 6.51; C4 8.80 7.17 8.71; H5 9.23 7.79 9.49; H6 8.41 6.25 9.14; H7 9.57 6.90 7.99"}, {"state": "GaF₃", "formula": "GaF₃", "bonded_neighbours_Å": {"Ga1": "F4 1.72, F2 1.72, F3 1.72"}, "bader_charges_e": {"Ga1": 2.07, "F4": -0.69}}, {"state": "the surface without its Ga atom and 3 F, with its other metal atoms free to change sites", "formula": "Ga₄₇F₁₄₁", "other_starts_relaxed_by_dft_lie_higher_by_eV": [0.09, 0.1, 0.11, 0.23], "bonded_neighbours_Å": {"F168": "Ga31 1.72", "Ga31": "F168 1.72, F139 1.84, F138 1.90, F165 1.91, F127 2.01", "F165": "Ga42 1.85, Ga31 1.91", "F127": "Ga25 1.86, Ga31 2.01", "Ga34": "F140 1.72, F149 1.84, F147 1.87, F146 1.92, F171 1.93", "Ga36": "F177 1.76, F146 1.85, F89 1.87, F101 1.88, F104 1.91", "Ga44": "F95 1.85, F170 1.86, F169 1.89, F172 1.95, F97 1.98, F96 1.99", "Ga15": "F174 1.71, F179 1.89, F137 1.90, F99 1.91, F95 1.92"}, "gap_eV": {"r²SCAN+rVV10": 4.44, "HSE06-D3(BJ)": 5.98}, "dipole_e_Å": 0.3}, {"state": "(GaF₂(CH₃))₂", "formula": "Ga₂C₂H₆F₄", "other_starts_relaxed_by_dft_lie_higher_by_eV": [0.08], "bonded_neighbours_Å": {"Ga1": "F2 1.74, F3 1.92, F10 1.92, C4 1.92", "Ga8": "F9 1.74, F10 1.92, F3 1.92, C11 1.92"}, "bader_charges_e": {"Ga1": 1.78, "Ga8": 1.78, "F10": -0.76, "C11": -0.39}}, {"state": "Al(CH₃)₃", "formula": "AlC₃H₉", "bonded_neighbours_Å": {"Al1": "C2 1.95, C10 1.95, C6 1.95"}, "bader_charges_e": {"Al1": 2.35, "C10": -0.75}}, {"state": "AlF(CH₃)₂", "formula": "AlC₂H₆F", "bonded_neighbours_Å": {"Al1": "F2 1.66, C3 1.94, C7 1.94"}, "bader_charges_e": {"Al1": 2.41, "F2": -0.89, "C7": -0.77}}]}, "run_times": ["r²SCAN+rVV10 relaxation in our DFT code, with the learned potential PET-MAD choosing the steps, 12 runs (188 to 195 atoms): 59 to 524 s each on 16 vCPUs (AMD EPYC, Intel Xeon).", "r²SCAN+rVV10 single point in our DFT code, with a search for lower electronic states, 12 runs (188 to 195 atoms): 106 to 351 s each on 16 vCPUs (AMD EPYC, Intel Xeon).", "search for low forms with the learned potential PET-MAD and D3(BJ), 6 runs (188 to 195 atoms): 1,773 to 7,523 s each on 16 vCPUs (AMD EPYC, Intel Xeon).", "rev-vdW-DF2 single point in our DFT code, with a search for lower electronic states, 4 runs (188 to 195 atoms): 71 to 158 s each on 16 vCPUs (AMD EPYC, Intel Xeon).", "RPBE single point in our DFT code, with a search for lower electronic states, 4 runs (188 to 195 atoms): 50 to 232 s each on 16 vCPUs (AMD EPYC, Intel Xeon).", "HSE06-D3(BJ) single point in our DFT code, with a search for lower electronic states (192 atoms): 21 s on one H200.", "ωB97M-V single point in our DFT code, with a search for lower electronic states (192 atoms): 58 s on one H200.", "HSE06-D3(BJ) single point in our DFT code, with a search for lower electronic states, 3 runs (188 to 195 atoms): 686 to 1,052 s each on 16 vCPUs (AMD EPYC, Intel Xeon).", "a run of our DFT code that needed more memory, 3 runs (188 to 195 atoms): 745 to 1,726 s each on 16 vCPUs (AMD EPYC, Intel Xeon).", "ωB97M-V single point in our DFT code, with a search for lower electronic states, 3 runs (188 to 195 atoms): 56 to 65 s each on one H100.", "search for a molecule's low forms with the learned potential OrbMol-v2, 7 runs (2 to 13 atoms): 12 to 50 s each on 8 vCPUs (AMD EPYC).", "r²SCAN+rVV10 relaxation of a molecule in our DFT code, with the learned potential OrbMol-v2 choosing the steps, 8 runs (2 to 14 atoms): 12 to 35 s each on 16 vCPUs (AMD EPYC).", "r²SCAN+rVV10 single point of a molecule in our DFT code, with a search for lower electronic states, 6 runs (2 to 13 atoms): 29 to 50 s each on 8 vCPUs (AMD EPYC).", "rev-vdW-DF2 single point of a molecule in our DFT code, with a search for lower electronic states, 6 runs (2 to 13 atoms): 18 to 33 s each on 8 vCPUs (AMD EPYC).", "RPBE single point of a molecule in our DFT code, with a search for lower electronic states, 6 runs (2 to 13 atoms): 9 to 19 s each on 8 vCPUs (AMD EPYC).", "HSE06-D3(BJ) single point of a molecule in our DFT code, with a search for lower electronic states, 6 runs (2 to 13 atoms): 19 to 43 s each on 8 vCPUs (AMD EPYC).", "ωB97M-V single point of a molecule in our DFT code, with a search for lower electronic states, 3 runs (2 to 5 atoms): 61 to 72 s each on 8 vCPUs (AMD EPYC).", "a run of our DFT code that needed more memory, 3 runs (7 to 13 atoms): 31 to 53 s each on 8 vCPUs (AMD EPYC).", "ωB97M-V single point of a molecule in our DFT code, with a search for lower electronic states, 4 runs (7 to 14 atoms): 17 to 19 s each on one H200.", "r²SCAN+rVV10 single point of a molecule in our DFT code, with a search for lower electronic states, 2 runs (14 atoms): 35 to 37 s each on 16 vCPUs (AMD EPYC).", "rev-vdW-DF2 single point of a molecule in our DFT code, with a search for lower electronic states (14 atoms): 22 s on 16 vCPUs (AMD EPYC).", "RPBE single point of a molecule in our DFT code, with a search for lower electronic states (14 atoms): 18 s on 16 vCPUs (AMD EPYC).", "HSE06-D3(BJ) single point of a molecule in our DFT code, with a search for lower electronic states (14 atoms): 11 s on one H100.", "r²SCAN+rVV10 single point of the bulk crystal in our DFT code, with a search for lower electronic states (8 atoms): 5 s on 16 vCPUs (AMD EPYC).", "rev-vdW-DF2 single point of the bulk crystal in our DFT code, with a search for lower electronic states (8 atoms): 5 s on 16 vCPUs (AMD EPYC).", "RPBE single point of the bulk crystal in our DFT code, with a search for lower electronic states (8 atoms): 4 s on 16 vCPUs (AMD EPYC).", "HSE06-D3(BJ) single point of the bulk crystal in our DFT code, with a search for lower electronic states (8 atoms): 56 s on 16 vCPUs (AMD EPYC).", "ωB97M-V single point of the bulk crystal in our DFT code, with a search for lower electronic states (8 atoms): 18 s on one H200."]}